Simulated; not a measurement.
{"formula": "Co3Sn2S2", "space_group": "R-3m", "property": "relaxed structure and ground state", "method": {"name": "vdW-DF-cx", "program": "VASP 6.6.1", "in_general": "The crystal is relaxed with density functional theory in VASP, a plane-wave PAW code, using vdW-DF-cx, a nonlocal van der Waals functional, with spin. DFT starts from a learned potential's guess (PET-MAD or PET-OMat) where that lies near the starting structure, and from the starting structure too where the guess goes far. A few collinear magnetic orders are tried wherever a moment survives, and the relaxation keeps the starting symmetry unless such an order lowers it. All this is at 0 K, for perfectly ordered crystals, without zero-point energy, spin–orbit coupling or a Hubbard U. VASP gives the energies, forces and stresses, and our own optimiser moves the atoms and the cell, with the stress corrected for the finite cutoff.", "caveats": ["This functional's exchange is a GGA's, which makes a magnetic insulator's gap far too narrow, or closes it. In our test rev-vdW-DF2 gave NiCl₂ 1.0 eV, where HSE06 gave 4.2.", "The ground state's runs didn't search the filling of the open d or f shell, so a state of lower energy, perhaps with a gap, may have been missed."]}, "notes": ["This functional's exchange is a GGA's, which makes a magnetic insulator's gap far too narrow, or closes it. In our test rev-vdW-DF2 gave NiCl₂ 1.0 eV, where HSE06 gave 4.2."], "caution": "Some of these results are doubtful; see the notes after them.", "structure": {"cell": {"a": 5.309, "c": 13.007}, "sites": [["Co", "9d", 0.5, 0, 0.5], ["Sn", "3a", 0, 0, 0], ["Sn", "3b", 0, 0, 0.5], ["S", "6c", 0, 0, 0.2823]], "relaxed_in": "vdW-DF-cx", "starting_structure": "a measured one from the Crystallography Open Database", "before_relaxation": {"space_group": "R-3m", "cell": {"a": 5.357, "c": 13.127}, "sites": [["Co", "9d", 0.5, 0, 0.5], ["Sn", "3a", 0, 0, 0], ["Sn", "3b", 0, 0, 0.5], ["S", "6c", 0, 0, 0.283]]}}, "values": {"volume_Å3_per_atom": 15.12, "density_g_per_cm3": 7.51, "formation_energy_eV_per_atom": -0.423, "band_gap_eV": 0.0, "magnetic_order": "ferromagnetic", "net_spin_moment_μB_per_formula_unit": 1.0, "largest_atomic_spin_moment_μB": 0.34}, "measured": ["Measured at an unlisted temperature: a = 5.357 Å and c = 13.127 Å (Solid State Sciences 11, 513, 2009; COD 1528948). The relaxed volume is 2.7% smaller. In the measured cell, the relaxed fractional coordinates put every atom within 0.01 Å of its measured place."], "notes_on_the_results": {"notes": ["Relaxed Co₃Sn₂S₂: space group R-3m, 7 atoms in the primitive cell, 15.12 Å³ per atom, 7.51 g/cm³", "Neighbours: Co has 2 S at 2.15 Å (180° apart), 4 Co at 2.65 Å and 4 Sn at 2.65 Å. Sn1 has 6 Co at 2.65 Å and 6 S at 3.14 Å [2 more S at 3.67 Å]. Sn2 has 6 Co at 2.65 Å and 2 S at 2.83 Å. S has 3 Co at 2.15 Å and 4 Sn (1 at 2.83 and 3 at 3.14 Å). The shortest Sn–Sn distance is 3.75 Å.", "Formation energy: −0.423 eV per atom, from ferromagnetic hcp Co (space group P6_3/mmc), white Sn (space group I4_1/amd; vdW-DF-cx puts this form 56 meV per atom lower than grey Sn) and orthorhombic S₈ (space group Fddd).", "Magnetism: ferromagnetic, with a net moment of 1.00 μB per formula unit (μ₀M = 0.110 T). The moments within atomic spheres, whose radii are about 0.4 of each atom's shortest bond and so grow with it, are Co 0.34 μB. DFT often gives a metal weak moments that the real one lacks, so these may not be real.", "This is the lowest state found from eight collinear starts. On the structure relaxed from parallel spins, rougher runs with fewer k-points give the states these energies in meV per Co, by the share of Co–Co pairs that are opposed: parallel, 0; half at 4.60 Å (0.2 μB on Co), +10.3; all at 4.60 Å (0.2 μB on only 2/3 of the Co), +11.2; no moments, +12.6. With the full k-points, and relaxed only where that promised a gain, the best other state lies 9.4 meV per Co higher.", "Band gap (vdW-DF-cx): none, so it is a metal. The density of states at the Fermi level, averaged over about 0.1 eV, is 0.34 per eV per atom. Its spin polarisation is 65%, in favour of the majority spin. It is on the verge of being a half-metal, and isn't counted as one: the minority spin has a gap of 0.33 eV, with the Fermi level within 0.05 eV of its upper edge."]}, "run_times": {"this_calculation": ["VASP, vdW-DF-cx single point, 12 runs: from 50 s (7 atoms, 50 k-points, spin-polarised, light settings) to 7.4 min (14 atoms, 256 k-points, spin-polarised) on 16 vCPUs, summing to 40 min.", "VASP, vdW-DF-cx single point (28 atoms, 100 k-points, spin-polarised, light settings): 16 min on 32 vCPUs (AMD EPYC).", "The learned potential PET-OMat, finite-difference Hessian to precondition DFT's relaxation, 3 runs (7 atoms): 12 s each on 4 vCPUs (AMD EPYC), summing to 36 s.", "VASP, vdW-DF-cx relaxation, 3 runs (7 atoms, spin-polarised, 3 steps): from 3.7 min (6×6×6 k-mesh) to 5.6 min (8×8×8 k-mesh) on 16 vCPUs, summing to 14 min.", "VASP, vdW-DF-cx single point with band energies (7 atoms, 8×8×8 k-mesh, bands at 153 k-points, spin-polarised): 5.4 min on 16 vCPUs (Intel Xeon).", "Together these used 24 vCPU-hours."]}}